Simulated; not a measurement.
{"formula": "NaHg6Tl", "space_group": "P4/mmm", "property": "orbital make-up of the electronic states", "method": {"name": "r²SCAN, with Löwdin's projections of the states", "program": "our DFT code", "known_error": "In our tests on 61 crystals, our DFT code and VASP agreed within 0.05 eV on a centre and 1 point on a share nine times in ten, but another choice of orbitals often changes a share by 10 to 60% of itself, and typically moves a centre by 0.1 eV, or by 0.3 for an early metal's d and 0.7 for a metal's p."}, "notes": ["Our DFT code projects the states on free atoms' orbitals, made orthogonal by Löwdin's method, and our own script averages over energy, so counts and shares are approximate.", "A shell's centre is the mean energy of the middle 80% of its filled states, over all its element's atoms, and its marks are the means around their 10% and 90% points. Its count includes its share of the bonds, so a formally empty shell has one too.", "Energies are from the Fermi level, and states are counted down to −17 eV. A shell may have gaps between its marks, so its centre is a mean and needn't be a level. Weight in a distant band can pull a mark far out, and the centre too.", "Densities of states are of both spins, and are converged to about 5%, except beside narrow peaks and in dips. Those at the Fermi level are averaged over about 0.1 eV, so beside a steep edge they take in its tail.", "These states are calculated without spin–orbit coupling, which would split Hg 5d and Tl 6p."], "caution": "Some of these results are doubtful; see the notes after them.", "structure": {"cell": {"a": 6.791, "c": 4.522}, "sites": [["Na", "1a", 0, 0, 0], ["Hg", "2f", 0, 0.5, 0], ["Hg", "4k", 0.2398, 0.2398, 0.5], ["Tl", "1c", 0.5, 0.5, 0]], "relaxed_in": "r²SCAN", "starting_structure": "a calculated one from the Alexandria database"}, "values": {"filled_shells": {"Hg 5d": {"electrons_per_atom": 10.0, "centre_eV": -7.24, "lower_mark_eV": -7.8, "upper_mark_eV": -6.6}, "Tl 6s": {"electrons_per_atom": 1.9, "centre_eV": -6.1, "lower_mark_eV": -8.5, "upper_mark_eV": -2.8}, "Tl 6p": {"electrons_per_atom": 2.2, "centre_eV": -3.27, "lower_mark_eV": -7.3, "upper_mark_eV": -0.3}}, "states_at_the_fermi_level_per_eV_per_atom": 0.3, "mean_states_per_eV_per_atom_in_ranges_from_the_fermi_level": {"−1.5 to 0 eV": 0.24, "−0.3 to 0 eV": 0.28, "0 to 0.3 eV": 0.3, "0 to 1.5 eV": 0.39}, "shares_at_the_fermi_level_percent": {"Tl 6p": 30, "Hg 5d": 2, "the rest": 68}, "states_at_the_fermi_level_per_eV_per_atom_of_its_element": {"Hg 5d": 0.007, "Tl 6s": 0.008, "Tl 6p": 0.71}}, "ground_state": {"method": "r²SCAN", "program": "our DFT code", "energy_above_hull_meV_per_atom": 8, "magnetic_order": "none"}, "notes_on_the_results": {"notes": ["Within 1.5 eV of the Fermi level the density of states, per eV and atom and averaged over about 0.1 eV, is highest (0.51) at +1.35 eV. Within 1.5 eV of the Fermi level it is lowest (0.18) at −1.20 eV.", "The rest of the states lies in shells that aren't named, such as most elements' outer s, or in no orbital, as between the atoms. At the Fermi level it is so large that the named shells are a poor description. Most metals' empty p shells aren't projected on, so their neighbours' counts and shares take in part of that weight."]}, "run_times": {"this_property": ["Our DFT code, r²SCAN single point with density of states (8 atoms, 288 k-points, 1,500-point k-mesh for the density of states): 20 s on 16 vCPUs (Intel Xeon)."]}}